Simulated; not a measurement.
{"formula": "InSb", "space_group": "Cmcm", "property": "electric field gradients and quadrupole couplings", "method": {"name": "r²SCAN+rVV10", "program": "dft", "known_error": "In our tests on 74 crystals, 83 quadrupole couplings of various elements lay typically 10% from the measured ones, and within 25% four times in five, though small ones can be far off."}, "notes": ["The gradients are for atoms at rest. Vzz is the tensor's principal value of largest size. A coupling is the size of eQVzz/h, for the isotope's tabulated quadrupole moment Q (Stone, IAEA, INDC(NDS)-0833, 2021). A site's number counts its element's sites in the structure's order.", "Spin–orbit coupling is left out, which can move the gradients at and beside In and Sb. In our tests it moved some heavy elements' by next to nothing, and Bi's in Bi₂Se₃ by over half.", "The remaining notes are on the crystal's structure and ground state.", "A real form can lie above another if it is made at high pressure or temperature. DFT can also misrank two forms, as r²SCAN puts rutile above anatase, and hcp Co above bcc."], "caution": "Some of these results are doubtful; see the notes after them.", "values": {"sites": {"In1": {"Vzz_1e21_V_per_m2": 11.6, "asymmetry": 0.39, "isotope": "115In", "quadrupole_coupling_size_MHz": 216, "highest_NQR_line_MHz": 35.6}, "In2": {"Vzz_1e21_V_per_m2": -4.42, "asymmetry": 1.0, "isotope": "115In", "quadrupole_coupling_size_MHz": 82.5, "highest_NQR_line_MHz": 12.6}, "Sb1": {"Vzz_1e21_V_per_m2": -2.88, "asymmetry": 0.34, "Vzz_axis": "along c", "isotope": "121Sb", "quadrupole_coupling_size_MHz": 37.8, "highest_NQR_line_MHz": 11.1}, "Sb2": {"Vzz_1e21_V_per_m2": 14.4, "asymmetry": 0.17, "Vzz_axis": "towards a neighbouring Sb", "isotope": "121Sb", "quadrupole_coupling_size_MHz": 190, "highest_NQR_line_MHz": 56.6}}}, "structure": {"cell": {"a": 6.008, "b": 6.187, "c": 18.036}, "sites": [["In", "4c", 0, 0.0574, 0.25], ["In", "8f", 0, 0.4291, 0.0891], ["Sb", "4c", 0, 0.5546, 0.25], ["Sb", "8f", 0, 0.0707, 0.576]], "relaxed_in": "r²SCAN+rVV10", "starting_structure": "a calculated one from the Materials Project"}, "ground_state": {"method": "r²SCAN+rVV10", "program": "dft", "energy_above_hull_meV_per_atom": 136, "magnetic_order": "none"}, "notes_on_the_results": {"notes": ["At Sb1, a coarser mesh of k-points changes the gradient by 21%.", "By Löwdin's projections, Sb1's p orbital along the axis of Vzz holds 1.15 electrons, and the two across it 1.13 each on average; Sb2's p orbital along the axis of Vzz holds 0.99 electrons, and the two across it 1.15 each on average. These counts move charge from anions to cations, so they compare only between sites with like neighbours, and to about 0.03 electron. In our tests an imbalance of under 0.2 electron followed the gradient poorly.", "At In1 and In2, a coarser mesh of k-points may change the gradient by up to a quarter, or by 0.04 × 10²¹ V/m² where it is small.", "Where the asymmetry is near 1, Vzz's sign and axis say little.", "The remaining notes are on the crystal's structure and ground state.", "The crystal lies 136 meV per atom above another structure of this formula, a measured one (COD 9008853) in space group F-43m."]}, "run_times": {"this_property": ["r²SCAN+rVV10 single point with electric field gradients, 2 runs (12 atoms): 11 s (256 k-points) and 17 s (576 k-points) on 16 vCPUs (AMD EPYC).", "r²SCAN+rVV10 single point (12 atoms, 256 k-points): 17 s on 16 vCPUs (AMD EPYC).", "Together these used 12 vCPU-minutes."]}}